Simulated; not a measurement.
{"formula": "Ir3Ge2P2", "space_group": "P2_1/c", "property": "plasma frequency and Fermi velocity", "method": {"name": "r²SCAN", "program": "The DFT code and BoltzTraP2 26.3.1", "known_error": "In our tests on 28 metals, its plasma frequencies missed the measured ones by 13% in the median and were mostly too high, most of all in the magnets Fe and FeSn, at 1.7 and 2.6 times the measured."}, "notes": ["BoltzTraP2 interpolated the bands from 683 irreducible k-points. The sums over the Fermi surface are at 300 K, without spin–orbit coupling. The plasma frequency is Drude's, unscreened. All electrons are taken to have one mean free path λ, which isn't calculated. Correlations that make electrons heavier are left out."], "structure": {"cell": {"a": 6.33, "b": 6.326, "c": 6.271, "beta": 112.39}, "sites": [["Ir", "2a", 0, 0, 0], ["Ir", "4e", 0.3102, 0.0152, 0.7858], ["Ge", "4e", 0.1258, 0.6478, 0.8994], ["P", "4e", 0.36, 0.1629, 0.1535]], "relaxed_in": "r²SCAN", "starting_structure": "a calculated one from the Alexandria database"}, "values": {"plasma_frequency_eV": 3.16, "rms_fermi_velocity_1e5_m_per_s": 4.25, "resistivity_times_mean_free_path_1e-16_ohm_m2": 22.2, "lowest_plasma_frequency_eV": 2.45, "highest_plasma_frequency_eV": 3.55, "resistivity_times_mean_free_path_along_best_axis_1e-16_ohm_m2": 16.8, "resistivity_times_mean_free_path_along_worst_axis_1e-16_ohm_m2": 38.2}, "ground_state": {"method": "r²SCAN", "program": "dft", "energy_above_hull_meV_per_atom": 96, "magnetic_order": "none"}, "notes_on_the_results": {"notes": ["The plasma frequency is 3.55 eV at 17° from the normal to the bc plane, 3.38 along b and 2.45 at 17° from c, with a root mean square of 3.16. On their own k-mesh, these sums have 0.35 states per eV and atom at the Fermi level.", "The resistivity times λ is 16.8 × 10⁻¹⁶ Ω m² at 15° from the normal to the bc plane, 20.1 along b and 38.2 at 15° from c, with a harmonic mean of 22.2."]}, "run_times": {"this_property": ["r²SCAN single point with band energies, 5 runs (14 atoms, 192 k-points): from 9 s (bands at 102 k-points) to 25 s (bands at 683 k-points) on 16 vCPUs (AMD EPYC), summing to 99 s.", "BoltzTraP2, band interpolation and Boltzmann transport, 3 runs (14 atoms, 4 bands): from 3 s (102 irreducible k-points) to 4 s (683 irreducible k-points) on 4 vCPUs (Intel Xeon), summing to 10 s.", "Together these used 27 vCPU-minutes."]}}